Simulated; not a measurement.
{"formula": "La2GeI2", "space_group": "R-3m", "property": "electric field gradients and quadrupole couplings", "method": {"name": "r²SCAN+rVV10", "program": "dft", "known_error": "In our tests on 74 crystals, 83 quadrupole couplings of various elements lay typically 10% from the measured ones, and within 25% four times in five, though small ones can be far off."}, "notes": ["The gradients are for atoms at rest. Vzz is the tensor's principal value of largest size. A coupling is the size of eQVzz/h, for the isotope's tabulated quadrupole moment Q (Stone, IAEA, INDC(NDS)-0833, 2021).", "Spin–orbit coupling is left out, which can move the gradients at and beside I. In our tests it moved some heavy elements' by next to nothing, and Bi's in Bi₂Se₃ by over half."], "caution": "The crystal's structure or ground state is in some doubt; see the notes after the results.", "structure": {"cell": {"a": 4.47, "c": 32.493}, "sites": [["La", "6c", 0, 0, 0.3851], ["Ge", "3a", 0, 0, 0], ["I", "6c", 0, 0, 0.2183]], "relaxed_in": "r²SCAN+rVV10", "starting_structure": "a measured one from the Crystallography Open Database"}, "values": {"sites": {"La": {"Vzz_1e21_V_per_m2": -0.059, "asymmetry": 0.0, "isotope": "139La", "quadrupole_coupling_size_MHz": 0.294, "highest_NQR_line_MHz": 0.063}, "Ge": {"Vzz_1e21_V_per_m2": 0.25, "asymmetry": 0.0, "isotope": "73Ge", "quadrupole_coupling_size_MHz": 1.18, "highest_NQR_line_MHz": 0.197}, "I": {"Vzz_1e21_V_per_m2": 0.103, "asymmetry": 0.0, "Vzz_axis": "along c", "isotope": "127I", "quadrupole_coupling_size_MHz": 1.72, "highest_NQR_line_MHz": 0.516}}}, "ground_state": {"method": "r²SCAN+rVV10", "program": "dft", "energy_above_hull_meV_per_atom": 0, "magnetic_order": "none"}, "notes_on_the_results": {"notes": ["By Löwdin's projections, I's p orbital along the axis of Vzz holds 1.76 electrons, and the two across it 1.76 each on average. These counts move charge from anions to cations, so they compare only between sites with like neighbours, and to about 0.03 electron. In our tests an imbalance of under 0.2 electron followed the gradient poorly.", "The remaining notes are on the crystal's structure and ground state.", "At its size, the gap in r²SCAN+rVV10 is typically 20 to 40% too narrow, by our tests, and can be under half the real one."]}, "run_times": {"this_property": ["r²SCAN+rVV10 single point with electric field gradients (5 atoms, 338 k-points): 11 s on 4 vCPUs (AMD EPYC).", "r²SCAN+rVV10 single point (5 atoms, 338 k-points): 17 s on 4 vCPUs (AMD EPYC).", "Together these used 1.9 vCPU-minutes."]}}